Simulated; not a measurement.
{"title": "A matched pair for the selective deposition of Ru: Ru(EtCp)₂, with OctPO₃H₂ as the inhibitor, on Ru(0001) and on SiO₂", "precursor": "Ru(EtCp)₂ [bis(ethylcyclopentadienyl)ruthenium]", "inhibitor": "OctPO₃H₂ [octylphosphonic acid]", "co-reactant": "H₂ [hydrogen]", "series": ["Selective deposition: Ru(EtCp)₂ [bis(ethylcyclopentadienyl)ruthenium], after each inhibitor, on two surfaces. The first is bare Ru(0001), and the second is amorphous SiO₂ with 4.1 OH per nm²"], "method": "Plane-wave PAW DFT, on periodic slabs. Learned potentials quenched any glass and proposed the poses and paths, and r²SCAN+rVV10 refined the lowest, so it gives the structures, bond lengths and charges. The other functionals' energies are single points on those structures, with hybrids only where the slab has a gap. A lower pose or path may exist, and only a few sorts of first reaction were searched. On a layer those were up to three sorts at what is left of the surface, and one attack on the inhibitor.", "known_errors": "Such calculations failed our test of whether they predict a measured selectivity. A kinetic rule, which we fixed beforehand, turned their energies into a call of growth on one surface, on the other, or with no selectivity. It was right for 22 of 50 published cases (44%), where always saying “no selectivity” is right for 25. Of the 25 selective cases it got 6 and had 3 backwards, and it called 9 of the other 25 selective. Where all the functionals agreed it was right for 19 of 38. On 24 further cases it got 11, as does that same guess. This tests the slabs, the energies and that rule together, and says nothing of any one energy's accuracy. The simpler comparisons of rates that are given here weren't tested themselves, and neither they nor the methods' agreement should be read as a forecast of whether or where a film grows. Each surface is one small, ideal patch, which is taken to stay as it is. A rate is that of the most reactive site that was found, however scarce, so a face with few such sites can seem as reactive as one with many. Steps, grain boundaries, dirt, later reactions, the precursor's decomposition in the gas and the growth of nuclei are left out, so a ratio of first steps' rates isn't a film's selectivity. This method's transition states missed our check against measurements: r²SCAN+rVV10 put 18 of 19, mostly of small molecules on silicon and metals, lower against the gas than experiments do, and was off by 0.38 eV on average (76% of their mean size, or 3.7 decades in a rate at 250 °C), and rev-vdW-DF2 by 0.30 eV (59%). A second check judged r²SCAN+rVV10's mean errors by pass marks that we fixed beforehand. Its measurements are mostly of small molecules, and its desorptions mostly of weakly bound ones, near 200 K. The 55 free-energy barriers to desorption from metals were 22% off, mostly too high, which passes, but is no better than guessing one value for all (rev-vdW-DF2 was 30% off, mostly too low, and misses). Without Au and Ag r²SCAN+rVV10's error is 32%, which would miss. The 31 on bare oxides and graphite were 18% off, which passes (rev-vdW-DF2 was 29% off, and misses). The 20 prefactors of desorption were 1.5 decades off, mostly too high, which only just passes, but is no better than guessing one value for all. The 16 free-energy barriers to a first reaction on metals were 26% off, mostly too low, which misses (rev-vdW-DF2 was 26% off, mostly too low, and misses). The 14 free-energy barriers to a layer's decomposition on metals were 51% off, mostly too high, which misses, and is no better than guessing one value for all (rev-vdW-DF2 was 50% off, and misses). The worst was four times too high, in a perfect layer that left its fragments no free site, and 3 more layers gave no value. The 10 chances that a precursor reacts at a collision were 4.2 decades off, too high in 8, which misses, and is no better than guessing one value for all (rev-vdW-DF2 was 4.0 decades off, too high in 8, and misses). About half of those references are our estimates from the dose that saturates a face, whereas the calculation is for its best site. The 12 chances that H₂ or CH₄ reacts at a collision with a metal were 1.6 decades off, too high in 12, which passes (rev-vdW-DF2 was 1.0 decades off, too high in 10, and passes). The 43 full layers' densities were 27% off, which misses. On metals the outcome was right for 42 of 43 molecules that react on heating, and 18 of 27 that leave whole, which misses. Another 5 of its slowest cases hadn't ended. No rate was checked for a precursor of Mo, Ru or Hf, on a native oxide, or for any precursor on a layer. The SiO₂ slab isn't in its lowest form. The values here count from the slab as it was prepared, unless they say otherwise.", "definitions": "Energies are electronic ones, in eV, with no zero-point term. A binding energy, a top and a reaction energy count from the surface and the molecule apart, and are negative where they lie lower. A reaction's top is its highest saddle, or what stands in for one, and its products may lie higher still. Its barrier is that top above the whole molecule's bound state, as it's given. No barrier was searched between that state and the gas or a path's start, so the desorption barrier is taken as the binding's size. A reaction's values are those of the site where its path was followed, and its product may lie lower at another. A table of the fastest reaction's rates takes each method's own fastest at each temperature. But on a layer each reaction's way in from the gas was followed too, and gives the top where it's the harder step. A layer's loss counts from the intact layer, with any co-reactant apart. It's that of one of the better-held molecules, so a weaker one may go sooner, and the last ones later. A method that has no value for it is given r²SCAN+rVV10's in the fates. Those and the uptakes are a freshly dosed layer's, before any co-reactant. A star marks what is bound to the surface, and ·H a molecule or ligand that has taken up a hydrogen.", "rates": {"about": "Rates are by transition-state theory, from each named method's energies on r²SCAN+rVV10's structures, with a value for each temperature. The spread is the range of the methods' logarithms. rev-vdW-DF2 and optB88-vdW are close kin, so their agreement shows little. Gases are ideal, with their translation, rigid rotation, symmetry number and spin. Calculated vibrations are r²SCAN+rVV10's harmonic ones, of the whole molecule and of the surface's light atoms that it engages. A small imaginary one counts as real, and any under 50 cm⁻¹ is raised to that. Estimated vibrations come from a rule of ours, which turns a gas's rigid motions into soft vibrations and is fitted to calculated ones, so their prefactors are only typical ones. On 919 calculated states, most of them outside that fit, it misses the free energy's thermal part by 12% on average (about 13-fold in a rate at 280 °C), and by far more with bulky ligands, so it's shifted to match a like calculated state where there is one. For a bulky precursor that is bonded or reacting on an insulator's layer, that shift instead comes from fits of ours to how tightly its structure is held, made on about 4,000 calculated states. With each face left out in turn, they miss those states' thermal part by 5% on average (about threefold in a rate at 250 °C). They're less sure in the most crowded states, and at a top that is no saddle. On a conductor's layer the same fits are used, and are less sure, since they were made on insulators. They're corrected there by half of their mean miss on the clean face, for that precursor or else for others. Every site is taken to cover 0.2 nm², to match the calculated one, to ignore its neighbours and to trap each molecule that strikes it while it's empty. Desorption follows from that by detailed balance. “At once” marks a constant over kT/h, about 10¹³ s⁻¹, where this theory fails and no spread is given. A reaction's rate is how fast an unreacted site is converted for good, if that were its only reaction. A product can fall back until its by-product leaves, or until a further step uses it up, which is assumed to take a second. Only the time that a site spends unreacted is counted, so a rate can exceed that step's. A layer's group that leaves as a molecule counts as lost only once it's in the gas. An H atom that splits off an arriving molecule on a metal is assumed not to return. The rate includes the wait for a molecule, so it can't exceed the collisions, and methods that all reach that limit may still differ on the barrier. Tunnelling, other conformers and a weakly bound molecule's free gliding are left out, so the spread isn't the whole error. These are single steps on an ideal face, and not rates of growth.", "celsius": [150, 250, 350], "pressures_Pa": {"precursor": 10, "inhibitor": 100, "co-reactant": 100}}, "surfaces": {"Ru(0001)": {"is": "bare Ru(0001)", "work_function_eV": {"r²SCAN+rVV10": 5.15}}, "SiO₂": {"is": "amorphous SiO₂ with 4.1 OH per nm²", "note": "This is one patch of 1.5 nm² of one glass, whose sites differ from each other and from other patches'. It has strained small rings, and hollows about 5 Å deep.", "slab's_band_edges_from_the_vacuum_eV": {"r²SCAN+rVV10": {"highest_filled": -8.15, "lowest_empty": -1.93}, "HSE06-D3(BJ)": {"highest_filled": -9.09, "lowest_empty": -1.75}}}}, "precursor_on_the_clean_surfaces": {"Ru(0001)": {"cell": "1.01 nm², 64 atoms before the gas, 3×3 k-points and 510 eV", "doubts": ["Some of these results are doubtful; see the notes after them."], "whole_molecule": {"held_by": "3 bonds between its Ru and the face's Ru and 5 bonds between its C and the face's Ru", "shortest_distances_Å": {"its Ru to the face's Ru": 2.56, "its C to the face's Ru": 2.14}, "its_most_stretched_bond": "Ru–C, by 114%", "bader_charge_of_the_bound_molecule_e": -0.38, "binding_energy_eV": {"r²SCAN+rVV10": -3.15, "rev-vdW-DF2": -2.7, "optB88-vdW": -2.62, "spread": "0.53 eV (17%)"}, "vibrations": "calculated", "desorption": {"log10_prefactor_per_second_at_250_C": 18.1, "log10_rate_constant_per_second": {"r²SCAN+rVV10": [-20.3, -13.0, -8.0], "rev-vdW-DF2": [-15.0, -8.6, -4.3], "optB88-vdW": [-14.0, -7.9, -3.7], "spread": [6.3, 5.1, 4.3]}}}, "fastest_reaction_by_r²SCAN+rVV10_at_250_C": {"equation": "Ru(EtCp)₂ → C₁₄H₁₇Ru* + H*, by C–H scission", "doubts": ["Its top is the highest structure on the lowest way through all that DFT's search calculated, and may be no true saddle.", "Some of these results are doubtful; see the notes after them."], "sort": "scission of one of its C–H bonds", "lengths_at_its_top_Å": {"C–H, parting": 1.44}, "bader_charge_of_the_gas's_atoms_at_its_end_e": -0.59, "reaction_energy_eV": {"r²SCAN+rVV10": -3.94, "rev-vdW-DF2": -3.44, "optB88-vdW": -3.31, "spread": "0.63 eV (16%)"}, "vibrations": "calculated", "log10_prefactor_per_second_at_250_C": 13.0, "notes_on_the_results": {"doubts": ["An approximate top stands in for its transition state, so its rate is rough.", "On its path the molecule comes near its periodic image, so the values include that contact."]}}, "other_reactions": [{"equation": "Ru(EtCp)₂ → Ru(EtCp)* + EtCp*", "no_result": "DFT followed it, but its top, its product or its rate was unsound, so its values are left out. As calculated it wasn't clearly faster than those that are given, though it might be."}], "notes_on_the_results": {"doubts": ["The bound molecule comes within 2.3 Å of its periodic image, so its energy includes that contact.", "The bound molecule has a bond far longer than in the gas (Ru–C, by 114%), so it's only loosely called whole. Its binding, and the barriers that count from it, are those of a molecule that has already opened or partly come apart."]}}, "SiO₂": "It isn't given here."}, "inhibitor_on_the_clean_surfaces": {"Ru(0001)": {"cell": "1.57 nm², 100 atoms before the gas, 3×3 k-points and 540 eV", "doubts": ["Some of these results are doubtful; see the notes after them."], "whole_molecule": {"held_by": "1 bond between its O and the face's Ru", "shortest_distances_Å": {"its O to the face's Ru": 2.14}, "its_most_stretched_bond": "O–H, by 3%", "bader_charge_of_the_bound_molecule_e": -0.1, "binding_energy_eV": {"r²SCAN+rVV10": -2.33, "rev-vdW-DF2": -1.88, "optB88-vdW": -2.06, "spread": "0.45 eV (19%)"}, "vibrations": "calculated", "desorption": {"log10_prefactor_per_second_at_250_C": 20.3, "log10_rate_constant_per_second": {"r²SCAN+rVV10": [-7.8], "rev-vdW-DF2": [-2.5, 1.9, 4.9], "optB88-vdW": [-4.6, 0.2, 3.4]}}}, "fastest_reaction_by_r²SCAN+rVV10_at_250_C": {"equation": "OctPO₃H₂ → C₈H₁₈O₃P* + H*, by O–H scission", "doubts": ["Some of these results are doubtful; see the notes after them."], "sort": "scission of its O–H bond", "lengths_at_its_top_Å": {"O–H, parting": 1.24}, "bader_charge_of_the_gas's_atoms_at_its_end_e": -0.94, "reaction_energy_eV": {"r²SCAN+rVV10": -3.31, "rev-vdW-DF2": -2.7, "optB88-vdW": -2.87, "spread": "0.61 eV (18%)"}, "vibrations": "calculated", "log10_prefactor_per_second_at_250_C": 12.9, "notes_on_the_results": {"doubts": ["On its path the molecule comes near its periodic image, so the values include that contact."]}}, "other_reactions": [{"equation": "OctPO₃H₂ → C₈H₁₈O₃P* + H*, by C–H scission", "doubts": ["Some of these results are doubtful; see the notes after them."], "r²SCAN+rVV10": {"reaction_energy_eV": -2.84}, "notes_on_the_results": {"doubts": ["On its path the molecule comes near its periodic image, so the values include that contact.", "Its reaction energy is that of a lower form of the product, to which no way was calculated."]}}], "notes_on_the_results": {"doubts": ["The bound molecule comes within 2.5 Å of its periodic image, so its energy includes that contact."]}}, "SiO₂": {"cell": "2.90 nm², 202 atoms before the gas, 1×1 k-points and 540 eV", "whole_molecule": {"held_by": "2 hydrogen bonds between its O and the face's H and 2 hydrogen bonds between its H and the face's O", "shortest_distances_Å": {"its O to the face's H": 1.68, "its H to the face's O": 1.87}, "bader_charge_of_the_bound_molecule_e": 0.05, "binding_energy_eV": {"r²SCAN+rVV10": -1.79, "rev-vdW-DF2": -1.69, "optB88-vdW": -2.03, "HSE06-D3(BJ)": -1.92, "ωB97M-V": -1.79, "spread": "0.34 eV (19%)"}, "vibrations": "calculated", "desorption": {"log10_prefactor_per_second_at_250_C": 21.3, "log10_rate_constant_per_second": {"r²SCAN+rVV10": [0.9, 4.8, 7.4], "rev-vdW-DF2": [2.1, 5.8, 8.3], "optB88-vdW": [-1.9, 2.5, 5.5], "HSE06-D3(BJ)": [-0.6, 3.6, 6.4], "ωB97M-V": [1.0, 4.9, 7.5], "spread": [4.0, 3.3, 2.8]}}}, "fastest_reaction_by_r²SCAN+rVV10_at_250_C": {"equation": "OH* + OctPO₃H₂ → C₈H₁₈O₃P* + H₂O", "sort": "condensation of its O–H with the face's O–H group", "lengths_at_its_top_Å": {"O–H, parting": 1.23, "Si–O, parting": 1.77, "H–O, forming": 1.17, "Si–O, forming": 1.81}, "reaction_energy_with_the_by_product_in_the_gas_eV": {"r²SCAN+rVV10": -1.22, "rev-vdW-DF2": -1.11, "optB88-vdW": -1.35, "HSE06-D3(BJ)": -1.31, "ωB97M-V": -1.23, "spread": "0.24 eV (20%)"}, "desorption_barrier_of_the_by_product_eV": {"r²SCAN+rVV10": 0.29, "rev-vdW-DF2": 0.12, "optB88-vdW": 0.2, "HSE06-D3(BJ)": 0.09, "ωB97M-V": 0.27, "spread": "0.20 eV (69%)"}, "vibrations": "calculated and estimated", "log10_prefactor_per_second_at_250_C": 11.8}, "other_reactions": [{"equation": "OctPO₃H₂ → C₈H₁₈O₃P* + H*, by O–H scission, opening one of the face's Si–O bonds", "r²SCAN+rVV10": {"reaction_energy_eV": -1.97}, "notes_on_the_results": {"doubts": ["At 250 °C its product mostly falls back.", "A path with a saddle 0.17 eV lower was passed over, for its poorer product or its other stages."]}}]}}, "inhibitor_layers": {"Ru(0001)": {"form": "a layer of PC₈H₁₈O₃ from OctPO₃H₂, held by O–Ru bonds (OctPO₃H₂ → PC₈H₁₈O₃* + ½ H₂)", "molecules_in_the_cell": 9, "molecules_per_nm2": 5.7, "height_Å": 14.0, "bonds_to_the_face": {"O–Ru": {"mean_Å": 2.17}}, "share_of_the_face_hidden_from_above": 1.0, "widest_opening_from_above_Å": 0.0, "widest_opening_with_one_missing_Å": 0.5, "energy_of_adding_the_first_eV": {"r²SCAN+rVV10": -2.76, "rev-vdW-DF2": -2.24, "optB88-vdW": -2.45, "spread": "0.52 eV (19%)"}, "loss_by_heat": {"equation": "3 PC₈H₁₈O₃* → P₂C₁₆H₃₅O₅* + PC₈H₁₇O₃* + H₂O*", "doubts": ["An acid's layer on a metal may also decompose by C–H scission, which wasn't searched, and so may go far sooner than this.", "Some of these results are doubtful; see the notes after them."], "reaction_energy_eV": {"r²SCAN+rVV10": 0.81, "rev-vdW-DF2": 0.71, "optB88-vdW": 0.69, "spread": "0.12 eV (15%)"}, "vibrations": "calculated and estimated", "log10_rate_of_crossing_its_top_per_molecule_per_second": {"r²SCAN+rVV10": [-4.5, -1.1, 1.3], "rev-vdW-DF2": [-1.8, 1.1, 3.1], "optB88-vdW": [-1.7, 3.1]}, "notes_on_the_results": {"doubts": ["By r²SCAN+rVV10 at 250 °C its product mostly falls back, so its rate of crossing is an upper limit on its decomposing by this path.", "Bonds changed as its surface was relaxed, so that may differ from its description.", "Bonds other than its own changed too, and the energies include that.", "In 3 PC₈H₁₈O₃* → P₂C₁₆H₃₅O₅* + PC₈H₁₇O₃* + H₂O* nothing was followed to the gas. Its products lie where the path ended, which may be far above their lowest places. So the molecule may decompose nearly as fast as it crosses that top."]}}, "loss_by_H₂": {"equation": "C₈H₁₈O₃P* + H₂ → OctPO₃H₂ + H* (one of its paths)", "doubts": ["Some of these results are doubtful; see the notes after them."], "note": "In r²SCAN+rVV10 its top is crossed far faster than this, and the rate is set by the escape of what leaves.", "reaction_energy_with_the_by_product_in_the_gas_eV": {"r²SCAN+rVV10": 2.97, "rev-vdW-DF2": 2.23, "optB88-vdW": 2.9, "spread": "0.74 eV (25%)"}, "vibrations": "calculated", "log10_rate_per_molecule_per_second": {"rev-vdW-DF2": [-12.9, -7.6, -4.0], "optB88-vdW": [-20.8, -14.0, -9.4]}, "notes_on_the_results": {"doubts": ["Another proposed path, which might be lower, came to nothing in DFT.", "This is of H₂'s binding. The face has rearranged under the bound molecule, in that 1 of its Ru–O bonds parted. The binding includes that, and no barrier to it was searched for.", "This is of H₂'s binding. The bound molecule has a bond far longer than in the gas (H–H, by 23%), so it's only loosely called whole."]}}}, "SiO₂": {"form": "a layer of PC₈H₁₈O₃ from OctPO₃H₂, held by O–Si bonds, in place of some of the face's OH (OctPO₃H₂ + OH* → PC₈H₁₈O₃* + H₂O)", "molecules_in_the_cell": 6, "molecules_per_nm2": 4.1, "height_Å": 9.7, "bonds_to_the_face": {"O–Si": {"mean_Å": 1.67}}, "share_of_the_face_hidden_from_above": 1.0, "widest_opening_from_above_Å": 0.2, "widest_opening_with_one_missing_Å": 0.7, "energy_of_adding_the_first_eV": {"r²SCAN+rVV10": -1.18, "rev-vdW-DF2": -1.12, "optB88-vdW": -1.49, "HSE06-D3(BJ)": -1.34, "ωB97M-V": -1.28, "spread": "0.37 eV (31%)"}, "loss_by_H₂": {"equation": "C₈H₁₈O₃P* + H₂ → OctPO₃H₂ + H* (one of its paths)", "doubts": ["Some of these results are doubtful; see the notes after them."], "reaction_energy_with_the_by_product_in_the_gas_eV": {"r²SCAN+rVV10": 2.44, "rev-vdW-DF2": 1.98, "optB88-vdW": 2.52, "HSE06-D3(BJ)": 2.2, "ωB97M-V": 2.55, "spread": "0.57 eV (23%)"}, "vibrations": "calculated and estimated", "log10_rate_per_molecule_per_second": {"r²SCAN+rVV10": [-16.8, -11.0, -7.8], "rev-vdW-DF2": [-11.3, -7.8, -5.9], "optB88-vdW": [-17.7, -11.7, -7.7], "HSE06-D3(BJ)": [-13.9, -9.0, -6.6], "ωB97M-V": [-18.1, -12.2, -9.1], "spread": [6.8, 4.4]}, "notes_on_the_results": {"doubts": ["The layer is crowded, in that its weakest molecule gains 0.4 eV less than a lone one in r²SCAN+rVV10. Any one molecule's loss can relieve that, so a fast loss may only thin the layer."]}}}}, "precursor_on_a_full_layer": {"Ru(0001)": {"note": "These take the layer as given, though r²SCAN+rVV10 doesn't show it to stay at 350 °C.", "cell": "1.57 nm², with 370 atoms in the slab and its layer, 2×2 k-points and a cutoff of 540 eV", "doubts": ["Some of these results are doubtful; see the notes after them."], "not_searched": ["The clean face's reaction Ru(EtCp)₂ → Ru(EtCp)* + EtCp* wasn't searched here."], "whole_molecule": {"held_by": "no bond or hydrogen bond, going by distances", "shortest_distances_Å": {"its H to an inhibitor's H": 2.12}, "height_of_its_Ru_above_the_undisturbed_layer's_highest_heavy_atom_Å": 2.9, "bader_charge_of_the_bound_molecule_e": 0.01, "binding_energy_eV": {"r²SCAN+rVV10": -0.5, "rev-vdW-DF2": -0.49, "optB88-vdW": -0.74, "spread": "0.25 eV (50%)"}, "vibrations": "estimated", "desorption": {"log10_rate_constant_per_second": {"r²SCAN+rVV10": ["at once", "at once", "at once"], "rev-vdW-DF2": ["at once", "at once", "at once"], "optB88-vdW": [10.7, 12.2, "at once"]}}}, "notes_on_the_results": {"doubts": ["The search took the layer to a lower form. Relaxed alone in r²SCAN+rVV10, it lies 0.09 eV lower for the bound precursor, and that energy counts from it. No barrier to the layer's change was calculated."]}}, "SiO₂": {"cell": "1.45 nm², with 269 atoms in the slab and its layer, 1×1 k-points and a cutoff of 540 eV", "not_searched": ["The layer leaves no site for exchange of its EtCp with the face's O–H."], "whole_molecule": {"held_by": "no bond or hydrogen bond, going by distances", "shortest_distances_Å": {"its H to an inhibitor's H": 2.22}, "bader_charge_of_the_bound_molecule_e": 0.01, "binding_energy_eV": {"r²SCAN+rVV10": -0.62, "rev-vdW-DF2": -0.58, "optB88-vdW": -0.84, "HSE06-D3(BJ)": -0.65, "ωB97M-V": -0.72, "spread": "0.26 eV (42%)"}, "vibrations": "estimated", "desorption": {"log10_rate_constant_per_second": {"r²SCAN+rVV10": [12.1, "at once", "at once"], "rev-vdW-DF2": [12.7, "at once", "at once"], "optB88-vdW": [9.6, 11.3, 12.4], "HSE06-D3(BJ)": [11.8, "at once", "at once"], "ωB97M-V": [10.9, 12.4, "at once"], "spread": [3.1, null, null]}}}}}, "precursor_on_a_layer_with_one_molecule_missing": {"Ru(0001)": {"note": "These take the layer as given, though r²SCAN+rVV10 doesn't show it to stay at 350 °C.", "cell": "1.57 nm², with 340 atoms in the slab and its layer, 2×2 k-points and a cutoff of 540 eV", "not_searched": ["The clean face's reaction Ru(EtCp)₂ → Ru(EtCp)* + EtCp* wasn't searched here."], "whole_molecule": {"held_by": "no bond or hydrogen bond, going by distances", "shortest_distances_Å": {"its H to an inhibitor's H": 2.1}, "height_of_its_Ru_above_the_undisturbed_layer's_highest_heavy_atom_Å": 0.5, "bader_charge_of_the_bound_molecule_e": 0.01, "binding_energy_eV": {"r²SCAN+rVV10": -0.62, "rev-vdW-DF2": -0.61, "optB88-vdW": -0.94, "spread": "0.33 eV (53%)"}, "vibrations": "estimated", "desorption": {"log10_rate_constant_per_second": {"r²SCAN+rVV10": [12.2, "at once", "at once"], "rev-vdW-DF2": [12.3, "at once", "at once"], "optB88-vdW": [8.4, 10.3, 11.5], "spread": [3.9, null, null]}}}, "fastest_reaction_by_r²SCAN+rVV10_at_250_C": {"equation": "[C₈H₁₈O₃P]H* + Ru(EtCp)₂ → [C₈H₁₈O₃P]Ru(EtCp)* + EtCpH, where the inhibitor's group is in square brackets", "doubts": ["Its way in between the inhibitors wasn't followed all the way from the gas, and may have a higher point.", "Some of these results are doubtful; see the notes after them."], "sort": "an attack at the inhibitor's own O–H", "lengths_at_its_top_Å": {"O–H, parting": 1.18, "H–C, forming": 1.41, "Ru–O, forming": 2.21}, "vibrations": "estimated", "log10_prefactor_per_second_at_250_C": 13.1, "notes_on_the_results": {"doubts": ["Its saddle wasn't followed down to the reactants and the products.", "The search met a form of the layer that lies 0.54 eV below the one that it was given, and its energies count from that."]}}, "notes_on_the_results": {"doubts": ["The search met a form of the layer that lies 0.54 eV below the one that it was given, and its energies count from that."]}}, "SiO₂": {"cell": "1.45 nm², with 241 atoms in the slab and its layer, 1×1 k-points and a cutoff of 540 eV", "whole_molecule": {"held_by": "no bond or hydrogen bond, going by distances", "shortest_distances_Å": {"its H to an inhibitor's H": 2.15}, "bader_charge_of_the_bound_molecule_e": 0.01, "binding_energy_eV": {"r²SCAN+rVV10": -0.74, "rev-vdW-DF2": -0.69, "optB88-vdW": -1.01, "HSE06-D3(BJ)": -0.72, "ωB97M-V": -0.87, "spread": "0.32 eV (43%)"}, "vibrations": "estimated", "desorption": {"log10_prefactor_per_second_at_250_C": 18.2, "log10_rate_constant_per_second": {"r²SCAN+rVV10": [10.8, 12.2, "at once"], "rev-vdW-DF2": [11.3, 12.7, "at once"], "optB88-vdW": [7.5, 9.6, 11.0], "HSE06-D3(BJ)": [10.9, 12.4, "at once"], "ωB97M-V": [9.3, 11.0, 12.1], "spread": [3.8, 3.1, null]}}}, "notes_on_the_results": {"doubts": ["The search met a form of the layer that lies 0.26 eV below the one that it was given, and its energies count from that."]}}}, "comparison": {"about": "These are calculated steps on ideal slabs, and no forecast of whether or where a film grows, even where the methods agree. A rule that we built on such steps called 22 of 50 published cases of selective deposition rightly (44%), where always saying “no selectivity” gets 25. What follows comes from the same states as the rates above. The precursor's uptake is how often an empty site gains it for at least a second. Where the bound molecule stays that long, every collision is assumed to count, less any that a calculated saddle before that state turns back. Otherwise it's the collisions times the chance of its likeliest reaction that leaves its central atom there. It has a range where a product can fall back or carry that atom off, or where the whole molecule, if it ignored its neighbours, would fill most sites but leaves within a second, as the further step that uses that state up takes a second or no time. Where r²SCAN+rVV10 has a by-product leave within that second, its calculated exit is the further step, and gives no range. By our own criterion the inhibitor stays where a lone molecule takes the layer's form within 100 s at 100 Pa, and then can't return to the gas within a second. A form that loses an H to a metal, or an acidic one to a bare metallic nitride's N or a metal's adsorbed O (whose hop to the metal is assumed), stays instead unless it's over 0.2 eV uphill in free energy, with that H adsorbed or gone as H₂ at 0.1 Pa, and always where we lack the H's energy. The layer is then taken to be complete, unless heat removes one of its molecules, or takes one over the top of a scission on a metal (other than a β hydrogen's), within a second, which may only thin it, and the precursor then has no rate. Nor has it where a form that wouldn't last crosses such a top, or loses one of two fragments other than H, sooner than it returns to the gas. Otherwise, where no form stays the surface is taken to be clean, though a few molecules may still break there, and where only another form does, whose layer wasn't calculated, the precursor has no rate. A layer is full by our own cut-off on what a further molecule gains, and a missing molecule's site is as it was before the inhibitor came. Further bonds, cross-links and reactions of a molecule's leftover ligands are left out, and only a few sorts of loss were searched. A form that has given off a by-product is assumed not to return, though on a hydroxylated oxide it might, by taking a neighbouring OH's proton.", "the_inhibitor's_fate": {"Ru(0001)": {"note": "These leave out a possible way of decomposing, which wasn't searched.", "r²SCAN+rVV10": ["stays", "stays", "thins or decomposes"], "rev-vdW-DF2": ["stays", "thins or decomposes", "thins or decomposes"], "optB88-vdW": ["stays", "thins or decomposes", "thins or decomposes"]}, "SiO₂": {"note": "These leave out its decomposition, which has no calculated rate.", "r²SCAN+rVV10": ["stays", "stays", "stays"], "rev-vdW-DF2": ["stays", "stays", "stays"], "optB88-vdW": ["stays", "stays", "stays"], "ωB97M-V": ["stays", "stays", "stays"]}}, "at_250_C": {"the inhibitor": "By r²SCAN+rVV10, on Ru(0001) the inhibitor stays, and on SiO₂ it stays. On Ru(0001) heat breaks up a better-held molecule of the layer in very roughly 10^1 s (3 PC₈H₁₈O₃* → P₂C₁₆H₃₅O₅* + PC₈H₁₇O₃* + H₂O*, +0.8 eV), though its fragments may rejoin. What that leaves can differ from the calculated gap. On Ru(0001) the layer may decompose far sooner than calculated, by a scission that wasn't searched. On SiO₂ no rate is given for the layer's loss by heat. By rev-vdW-DF2 and optB88-vdW, on Ru(0001) it thins or decomposes. The film's own surface is like Ru(0001), so in this model further doses of the inhibitor would fare on the film as they do there."}}, "run_times": {"about": "Measured hours of all the calculations that this pair draws on, most of which other records share. A card is a GPU.", "programs": ["dft", "dft", "PET-MAD-S 1.6.0", "dft-python", "simple-dftd3 1.7"], "r²SCAN+rVV10": {"core_hours": 5999.37, "card_hours": 0.26}, "rev-vdW-DF2": {"core_hours": 545.36}, "optB88-vdW": {"core_hours": 608.7}, "HSE06-D3(BJ)": {"core_hours": 143.01, "card_hours": 0.01}, "ωB97M-V": {"core_hours": 414.19, "card_hours": 0.03}, "searches, and other runs": {"core_hours": 2106.38, "card_hours": 0.33}}}